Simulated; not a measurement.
{"series": "A free film of a compound in the phase monoclinic (P2₁/c) with (101) faces, 5 layers of cations thick, at its crystal's own lattice, bare", "what_changes": "the compound", "about": "These values are gathered from the members' own records, and the series may have further members that aren't given here. A pair of members is compared in the methods that have both. The methods disagree on it if two put it in opposite orders, each by more than any stated margin, and it's otherwise too close to tell if one is within that margin. Signs are counted likewise. A percentage is null where the mean size is within the margin. Agreement between methods doesn't show that they're right.", "quantities": [{"quantity": "the mean surface energy of its two faces, in J/m²", "methods_and_checks": ["Single points, in VASP unless another code is named, on r²SCAN+rVV10 structures that the learned potential PET-MAD searched, at 0 K with static nuclei. One-shot HSE06 is HSE06's energy and levels on r²SCAN+rVV10's orbitals, without self-consistency. r²SCAN+rVV10's bare surface energies, as means over Wulff shapes, against 17 measured on oxides, nearly all by calorimetry on powders: 28% off on average (our mark is 25%), and 7 are too large in size; the changes between them are 79% off (mark 50%), and 37 of 49 go the right way. This missed our marks. The measurements disagree too: monoclinic ZrO2 has 3.45 J/m² by its heat of solution (Radha et al., 2009), and 1.93 by that of adsorbing water (Drazin and Castro, 2015). r²SCAN+rVV10's shifts of the outer atoms, against 18 from diffraction on TiO2, Al2O3, MgO and ZnO: 64% off on average (our mark is 40%), and 12 are too large in size; 16 of 18 have the right sign. This missed our marks. A search with twice the effort, from another seed, found a lower form, by over 0.02 J/m², in 0 of 40 bare films that keep their phase. The largest gain was 0.00 J/m², or 0% of their mean surface energy. The records give the forms so found, but a film with no such start may have missed as much."], "members": [{"member": "HfO2", "r²SCAN+rVV10": 2.097, "r²SCAN": 1.839, "PBEsol": 1.746, "LDA": 2.025, "one-shot HSE06": 1.669, "HSE06": 1.664}, {"member": "ZrO2", "r²SCAN+rVV10": 1.912, "r²SCAN": 1.681, "PBEsol": 1.599, "LDA": 1.858, "one-shot HSE06": 1.557, "HSE06": 1.558}, {"member": "Hf0.5Zr0.5O2", "r²SCAN+rVV10": 1.993, "r²SCAN": 1.746, "PBEsol": 1.666, "LDA": 1.945, "one-shot HSE06": 1.596, "HSE06": 1.594}], "agreement": {"margin": 0.02, "all methods": {"on_each_member's_sign": {"agree": 3, "disagree": 0}, "on_each_pair's_order": {"agree": 3, "disagree": 0}}, "r²SCAN against r²SCAN+rVV10": {"on_each_member's_sign": {"agree": 3, "disagree": 0}, "on_each_pair's_order": {"agree": 3, "disagree": 0}, "mean_difference": -0.245, "mean_absolute_difference_as_percent_of_the_mean_size": 12.3, "mean_absolute_difference_in_changes_between_members_as_percent_of_their_mean_size": 14.6}, "PBEsol against r²SCAN+rVV10": {"on_each_member's_sign": {"agree": 3, "disagree": 0}, "on_each_pair's_order": {"agree": 3, "disagree": 0}, "mean_difference": -0.33, "mean_absolute_difference_as_percent_of_the_mean_size": 16.5, "mean_absolute_difference_in_changes_between_members_as_percent_of_their_mean_size": 20.5}, "LDA against r²SCAN+rVV10": {"on_each_member's_sign": {"agree": 3, "disagree": 0}, "on_each_pair's_order": {"agree": 3, "disagree": 0}, "mean_difference": -0.058, "mean_absolute_difference_as_percent_of_the_mean_size": 2.9, "mean_absolute_difference_in_changes_between_members_as_percent_of_their_mean_size": 13.0}, "one-shot HSE06 against r²SCAN+rVV10": {"on_each_member's_sign": {"agree": 3, "disagree": 0}, "on_each_pair's_order": {"agree": 3, "disagree": 0}, "mean_difference": -0.393, "mean_absolute_difference_as_percent_of_the_mean_size": 19.7, "mean_absolute_difference_in_changes_between_members_as_percent_of_their_mean_size": 39.5}, "HSE06 against r²SCAN+rVV10": {"on_each_member's_sign": {"agree": 3, "disagree": 0}, "on_each_pair's_order": {"agree": 3, "disagree": 0}, "mean_difference": -0.395, "mean_absolute_difference_as_percent_of_the_mean_size": 19.8, "mean_absolute_difference_in_changes_between_members_as_percent_of_their_mean_size": 42.7}}}, {"quantity": "the film's energy over the compound's usual crystal, in meV per cation", "methods_and_checks": ["Single points, in VASP unless another code is named, on r²SCAN+rVV10 structures that the learned potential PET-MAD searched, at 0 K with static nuclei. One-shot HSE06 is HSE06's energy and levels on r²SCAN+rVV10's orbitals, without self-consistency. r²SCAN+rVV10's bare surface energies, as means over Wulff shapes, against 17 measured on oxides, nearly all by calorimetry on powders: 28% off on average (our mark is 25%), and 7 are too large in size; the changes between them are 79% off (mark 50%), and 37 of 49 go the right way. This missed our marks. The measurements disagree too: monoclinic ZrO2 has 3.45 J/m² by its heat of solution (Radha et al., 2009), and 1.93 by that of adsorbing water (Drazin and Castro, 2015). r²SCAN+rVV10's shifts of the outer atoms, against 18 from diffraction on TiO2, Al2O3, MgO and ZnO: 64% off on average (our mark is 40%), and 12 are too large in size; 16 of 18 have the right sign. This missed our marks. A search with twice the effort, from another seed, found a lower form, by over 0.02 J/m², in 0 of 40 bare films that keep their phase. The largest gain was 0.00 J/m², or 0% of their mean surface energy. The records give the forms so found, but a film with no such start may have missed as much."], "members": [{"member": "HfO2", "r²SCAN+rVV10": 1068.9, "r²SCAN": 937.3, "PBEsol": 890.0, "LDA": 1032.2, "one-shot HSE06": 850.5, "HSE06": 847.9}, {"member": "ZrO2", "r²SCAN+rVV10": 990.7, "r²SCAN": 871.3, "PBEsol": 828.8, "LDA": 962.9, "one-shot HSE06": 806.9, "HSE06": 807.4}, {"member": "Hf0.5Zr0.5O2", "r²SCAN+rVV10": 1024.2, "r²SCAN": 897.1, "PBEsol": 856.0, "LDA": 999.2, "one-shot HSE06": 820.2, "HSE06": 819.0}], "agreement": {"margin": 3.0, "all methods": {"on_each_member's_sign": {"agree": 3, "disagree": 0}, "on_each_pair's_order": {"agree": 3, "disagree": 0}}, "r²SCAN against r²SCAN+rVV10": {"on_each_member's_sign": {"agree": 3, "disagree": 0}, "on_each_pair's_order": {"agree": 3, "disagree": 0}, "mean_difference": -126.0, "mean_absolute_difference_as_percent_of_the_mean_size": 12.3, "mean_absolute_difference_in_changes_between_members_as_percent_of_their_mean_size": 15.6}, "PBEsol against r²SCAN+rVV10": {"on_each_member's_sign": {"agree": 3, "disagree": 0}, "on_each_pair's_order": {"agree": 3, "disagree": 0}, "mean_difference": -170.0, "mean_absolute_difference_as_percent_of_the_mean_size": 16.5, "mean_absolute_difference_in_changes_between_members_as_percent_of_their_mean_size": 21.7}, "LDA against r²SCAN+rVV10": {"on_each_member's_sign": {"agree": 3, "disagree": 0}, "on_each_pair's_order": {"agree": 3, "disagree": 0}, "mean_difference": -29.8, "mean_absolute_difference_as_percent_of_the_mean_size": 2.9, "mean_absolute_difference_in_changes_between_members_as_percent_of_their_mean_size": 15.0}, "one-shot HSE06 against r²SCAN+rVV10": {"on_each_member's_sign": {"agree": 3, "disagree": 0}, "on_each_pair's_order": {"agree": 3, "disagree": 0}, "mean_difference": -202.0, "mean_absolute_difference_as_percent_of_the_mean_size": 19.7, "mean_absolute_difference_in_changes_between_members_as_percent_of_their_mean_size": 44.2}, "HSE06 against r²SCAN+rVV10": {"on_each_member's_sign": {"agree": 3, "disagree": 0}, "on_each_pair's_order": {"agree": 3, "disagree": 0}, "mean_difference": -203.0, "mean_absolute_difference_as_percent_of_the_mean_size": 19.8, "mean_absolute_difference_in_changes_between_members_as_percent_of_their_mean_size": 48.2}}}, {"quantity": "the film's gap, in eV", "methods_and_checks": ["Single points, in VASP unless another code is named, on r²SCAN+rVV10 structures that the learned potential PET-MAD searched, at 0 K with static nuclei. One-shot HSE06 is HSE06's energy and levels on r²SCAN+rVV10's orbitals, without self-consistency. The crystals' ionisation energies in HSE06, one-shot or self-consistent, against 9 from photoemission on oxides and GaN: 7% off on average (our mark is 10%), and 3 are too large in size; the changes between them are 71% off (mark 50%), and 24 of 27 go the right way. This missed our marks. A search with twice the effort, from another seed, found a lower form, by over 0.02 J/m², in 0 of 40 bare films that keep their phase. The largest gain was 0.00 J/m², or 0% of their mean surface energy. The records give the forms so found, but a film with no such start may have missed as much. One-shot gaps are wider than self-consistent ones by 10% in TiO2, 32% in CeO2, and within 5% of them in our other compounds that had both."], "members": [{"member": "HfO2", "r²SCAN+rVV10": 4.7, "one-shot HSE06": 5.76, "HSE06": 5.63}, {"member": "ZrO2", "r²SCAN+rVV10": 4.43, "one-shot HSE06": 5.65, "HSE06": 5.55}, {"member": "Hf0.5Zr0.5O2", "r²SCAN+rVV10": 4.4, "one-shot HSE06": 5.64, "HSE06": 5.52}], "agreement": {"margin": 0.05, "all methods": {"on_each_member's_sign": {"agree": 3, "disagree": 0}, "on_each_pair's_order": {"agree": 2, "disagree": 0, "too_close_to_tell": 1}}, "one-shot HSE06 against r²SCAN+rVV10": {"on_each_member's_sign": {"agree": 3, "disagree": 0}, "on_each_pair's_order": {"agree": 2, "disagree": 0, "too_close_to_tell": 1}, "mean_difference": 1.17, "mean_absolute_difference_as_percent_of_the_mean_size": 26.0, "mean_absolute_difference_in_changes_between_members_as_percent_of_their_mean_size": 60.0}, "HSE06 against r²SCAN+rVV10": {"on_each_member's_sign": {"agree": 3, "disagree": 0}, "on_each_pair's_order": {"agree": 2, "disagree": 0, "too_close_to_tell": 1}, "mean_difference": 1.06, "mean_absolute_difference_as_percent_of_the_mean_size": 23.4, "mean_absolute_difference_in_changes_between_members_as_percent_of_their_mean_size": 63.3}}}, {"quantity": "the crystal's ionisation energy through the film's faces, as their mean, in eV", "methods_and_checks": ["Single points, in VASP unless another code is named, on r²SCAN+rVV10 structures that the learned potential PET-MAD searched, at 0 K with static nuclei. One-shot HSE06 is HSE06's energy and levels on r²SCAN+rVV10's orbitals, without self-consistency. The crystals' ionisation energies in HSE06, one-shot or self-consistent, against 9 from photoemission on oxides and GaN: 7% off on average (our mark is 10%), and 3 are too large in size; the changes between them are 71% off (mark 50%), and 24 of 27 go the right way. This missed our marks. A search with twice the effort, from another seed, found a lower form, by over 0.02 J/m², in 0 of 40 bare films that keep their phase. The largest gain was 0.00 J/m², or 0% of their mean surface energy. The records give the forms so found, but a film with no such start may have missed as much. One-shot gaps are wider than self-consistent ones by 10% in TiO2, 32% in CeO2, and within 5% of them in our other compounds that had both."], "members": [{"member": "HfO2", "r²SCAN+rVV10": 7.04, "one-shot HSE06": 7.78, "HSE06": 7.75}, {"member": "ZrO2", "r²SCAN+rVV10": 6.46, "one-shot HSE06": 7.19, "HSE06": 7.13}, {"member": "Hf0.5Zr0.5O2", "r²SCAN+rVV10": 6.95, "one-shot HSE06": 7.68, "HSE06": 7.65}], "agreement": {"margin": 0.05, "all methods": {"on_each_member's_sign": {"agree": 3, "disagree": 0}, "on_each_pair's_order": {"agree": 3, "disagree": 0}}, "one-shot HSE06 against r²SCAN+rVV10": {"on_each_member's_sign": {"agree": 3, "disagree": 0}, "on_each_pair's_order": {"agree": 3, "disagree": 0}, "mean_difference": 0.733, "mean_absolute_difference_as_percent_of_the_mean_size": 10.8, "mean_absolute_difference_in_changes_between_members_as_percent_of_their_mean_size": 1.7}, "HSE06 against r²SCAN+rVV10": {"on_each_member's_sign": {"agree": 3, "disagree": 0}, "on_each_pair's_order": {"agree": 3, "disagree": 0}, "mean_difference": 0.693, "mean_absolute_difference_as_percent_of_the_mean_size": 10.2, "mean_absolute_difference_in_changes_between_members_as_percent_of_their_mean_size": 6.9}}}, {"quantity": "the mean surface stress, in N/m", "methods_and_checks": ["Single points, in VASP unless another code is named, on r²SCAN+rVV10 structures that the learned potential PET-MAD searched, at 0 K with static nuclei. One-shot HSE06 is HSE06's energy and levels on r²SCAN+rVV10's orbitals, without self-consistency. It hasn't been checked against measurements. A search with twice the effort, from another seed, found a lower form, by over 0.02 J/m², in 0 of 40 bare films that keep their phase. The largest gain was 0.00 J/m², or 0% of their mean surface energy. The records give the forms so found, but a film with no such start may have missed as much."], "members": [{"member": "HfO2", "r²SCAN+rVV10": 1.43}, {"member": "ZrO2", "r²SCAN+rVV10": 1.04}, {"member": "Hf0.5Zr0.5O2", "r²SCAN+rVV10": 1.37}]}]}